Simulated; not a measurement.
{"formula": "Ta4Ru5Ga", "space_group": "P4/mmm", "property": "plasma frequency and Fermi velocity", "method": {"name": "r²SCAN", "program": "The DFT code and BoltzTraP2 26.3.1", "known_error": "In our tests on 28 metals, its plasma frequencies missed the measured ones by 13% in the median and were mostly too high, most of all in the magnets Fe and FeSn, at 1.7 and 2.6 times the measured."}, "notes": ["BoltzTraP2 interpolated the bands from 330 irreducible k-points. The sums over the Fermi surface are at 300 K, without spin–orbit coupling. The plasma frequency is Drude's, unscreened. All electrons are taken to have one mean free path λ, which isn't calculated. Correlations that make electrons heavier are left out.", "These are the figures of the magnetic order that is given, and can change much with that order."], "caution": "The crystal's structure or ground state is in some doubt; see the notes after the results.", "values": {"plasma_frequency_eV": 3.93, "rms_fermi_velocity_1e5_m_per_s": 3.85, "resistivity_times_mean_free_path_1e-16_ohm_m2": 14.3, "lowest_plasma_frequency_eV": 1.49, "highest_plasma_frequency_eV": 4.7, "resistivity_times_mean_free_path_along_best_axis_1e-16_ohm_m2": 10.4, "resistivity_times_mean_free_path_along_worst_axis_1e-16_ohm_m2": 56.8, "spin_polarisation_of_current_percent": 0}, "structure": {"cell": {"a": 3.079, "c": 16.138}, "sites": [["Ta", "2g", 0, 0, 0.1046], ["Ta", "2g", 0, 0, 0.3108], ["Ru", "1c", 0.5, 0.5, 0], ["Ru", "2h", 0.5, 0.5, 0.2126], ["Ru", "2h", 0.5, 0.5, 0.4067], ["Ga", "1b", 0, 0, 0.5]], "relaxed_in": "r²SCAN", "starting_structure": "a calculated one from the Alexandria database"}, "ground_state": {"method": "r²SCAN", "program": "dft", "energy_above_hull_meV_per_atom": 89, "magnetic_order": "ferromagnetic", "kind_of_order_is_decided_in_this_method": false}, "notes_on_the_results": {"notes": ["The plasma frequency is 4.70 eV in the ab plane and 1.49 along c, with a root mean square of 3.93.", "The resistivity times λ is 10.4 × 10⁻¹⁶ Ω m² in the ab plane and 56.8 along c, with a harmonic mean of 14.3.", "The mean plasma frequency is 2.78 eV for the majority spin and 2.78 eV for the minority spin, which add in squares. In these sums the two spins have 0.23 and 0.38 states per eV and atom, with root-mean-square velocities of 4.38 and 3.47 × 10⁵ m/s. With one relaxation time, the current's spin polarisation is 0%.", "The remaining notes are on the crystal's structure and ground state.", "The magnetic order is undecided, since the lowest states are too close to rank with confidence. DFT often gives a metal weak moments that the real one lacks, so this one's may not be real."]}, "run_times": {"this_property": ["r²SCAN single point with band energies, 5 runs (10 atoms, 576 k-points, spin-polarised): from 18 s (bands at 63 k-points) to 44 s (bands at 320 k-points) on 16 vCPUs (AMD EPYC), summing to 2.6 min.", "BoltzTraP2, band interpolation and Boltzmann transport, 3 runs (10 atoms): from 9 s (23 bands, 63 irreducible k-points) to 11 s (23 bands, 330 irreducible k-points) on 4 vCPUs (Intel Xeon), summing to 31 s.", "Together these used 43 vCPU-minutes."]}}